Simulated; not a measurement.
{"formula": "B8P4Br6", "space_group": "P-1", "property": "effective masses", "method": {"name": "r²SCAN+rVV10 without spin–orbit coupling or phonons, as the bare bands' conductivity masses, averaged over each edge's carriers at 300 K", "program": "The DFT code and BoltzTraP2 26.3.1", "known_error": "We have no test on crystals of molecules, whose masses depend strongly on the functional, and whose real carriers often hop as small polarons."}, "notes": ["A carrier's mass is the harmonic mean over directions.", "The distance to the next band is the least at one k-point, among the states within 0.1 eV of the edge.", "Coordinates of k are in the reciprocal axes of the conventional cell.", "The remaining notes are on the crystal's structure and ground state.", "In a crystal of molecules, the gap in r²SCAN+rVV10 was typically 35 to 45% narrower than by G₀W₀ in our tests."], "structure": {"cell": {"a": 7.101, "b": 7.141, "c": 8.511, "alpha": 96.83, "beta": 95.92, "gamma": 95.03}, "sites": [["B", "2i", 0.0379, 0.0583, 0.0887], ["B", "2i", 0.1528, 0.2421, 0.3594], ["B", "2i", 0.1676, 0.0147, 0.2634], ["B", "2i", 0.2415, 0.2021, 0.1757], ["P", "2i", 0.0023, 0.3277, 0.1711], ["P", "2i", 0.0972, 0.9208, 0.7144], ["Br", "2i", 0.2464, 0.3782, 0.5635], ["Br", "2i", 0.2879, 0.8006, 0.3242], ["Br", "2i", 0.471, 0.2819, 0.0922]], "relaxed_in": "r²SCAN+rVV10", "starting_structure": "a calculated one from the Open Quantum Materials Database"}, "values": {"electron_mass_mₑ": 2.9, "electron_masses_by_direction_mₑ": {"at 10° from [01−1]": 1.3, "at 4° from [011]": 4.7, "at 4° from the normal to the bc plane": 31}, "electron_density_of_states_mass_mₑ": 4.7, "effective_density_of_conduction_states_at_300_K_per_cm3": 2.5e+20, "conduction_bottom_at": "zone-boundary point k = (0, 0.5, −0.5)", "distance_to_the_next_conduction_band_eV": 0.23, "hole_mass_mₑ": 1.2, "hole_masses_by_direction_mₑ": {"at 19° from [011]": 0.58, "at 19° from [101]": 1.7, "along [11−1]": 4.2}, "hole_density_of_states_mass_mₑ": 1.5, "effective_density_of_valence_states_at_300_K_per_cm3": 4.5e+19, "valence_top_at": "zone-boundary point k = (0.5, 0, 0)", "distance_to_the_next_valence_band_eV": 0.25}, "ground_state": {"method": "r²SCAN+rVV10", "program": "dft", "energy_above_hull_meV_per_atom": 294, "magnetic_order": "none"}, "run_times": {"this_property": ["r²SCAN+rVV10 single point with band energies, 5 runs (18 atoms, 30 k-points): from 6 s (bands at 74 k-points) to 28 s (bands at 320 k-points) on 16 vCPUs, summing to 75 s.", "BoltzTraP2, band interpolation and Boltzmann transport (18 atoms, 7 bands, 597 irreducible k-points): 9 s on 4 vCPUs (AMD EPYC).", "Together these used 21 vCPU-minutes."]}}